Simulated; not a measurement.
{"formula": "La5Ni2Au2", "space_group": "Cmce", "property": "Mössbauer parameters", "of": {"nucleus": "197Au"}, "method": {"name": "r²SCAN", "program": "dft", "known_error": "Those of linear gold(I) were 11 to 38% too small, and those of square-planar gold(III) up to 1.9 mm/s off, most of all where the measured one is near zero."}, "notes": ["Spin–orbit coupling is left out, which can move the gradients at and beside Au. In our tests it moved some heavy elements' by next to nothing, and Bi's in Bi₂Se₃ by over half.", "The line was fitted to shifts from −1.47 to +2.45 mm/s, so one outside that range may be further off."], "values": {"sites": {"Au": {"isomer_shift_mm_per_s": null, "quadrupole_splitting_mm_per_s": -1.6, "Vzz_1e21_V_per_m2": -13.7, "asymmetry": 0.8, "Vzz_axis": "at 90° to its shortest bond (to La)"}}}, "structure": {"cell": {"a": 15.415, "b": 7.179, "c": 8.694}, "sites": [["La", "4a", 0, 0, 0], ["La", "16g", 0.1292, 0.144, 0.3261], ["Ni", "8f", 0, 0.1321, 0.6028], ["Au", "8d", 0.2035, 0, 0]], "relaxed_in": "r²SCAN", "starting_structure": "a calculated one from the Alexandria database"}, "ground_state": {"method": "r²SCAN", "program": "dft", "energy_above_hull_meV_per_atom": 57, "magnetic_order": "none"}, "notes_on_the_results": {"notes": ["The parameters are for atoms at rest. Velocities are for the γ ray of 77.3 keV. The splitting has the sign of eQVzz, for the ground level's tabulated quadrupole moment Q of +547 mb (Stone, IAEA, INDC(NDS)-0833, 2021).", "At Au the isomer shift comes out as +7.76 mm/s.", "By Löwdin's projections in the DFT code, Au's d orbitals hold 9.58 electrons, and dxy + dx²−y² − (dxz + dyz)/2 − dz² is 0.00, with z along the axis of Vzz. These counts move charge from anions to cations, so they compare only between sites with like neighbours, and to about 0.03 electron. A positive imbalance makes Vzz more positive, but uneven p orbitals, which aren't counted, often outweigh it.", "The isomer shift is against a source in Pt, from the density at the nucleus by a straight line that is fitted to the measured shifts of 12 sites. It misses those by nearly a fifth of their range, so the shift isn't given as a value."]}, "run_times": {"this_property": ["r²SCAN single point with electric field gradients (18 atoms, 480 k-points): 55 s on 16 vCPUs (Intel Xeon).", "r²SCAN single point with electric field gradients on a coarser k-mesh as a check (18 atoms, 240 k-points): 2.0 min on 4 vCPUs (Intel Xeon).", "r²SCAN single point (18 atoms, 240 k-points): 60 s on 16 vCPUs (Intel Xeon).", "Together these used 39 vCPU-minutes."]}}